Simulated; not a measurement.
{"formula": "Ga5As3S3", "space_group": "Pmm2", "property": "self-trapping of a carrier as a small polaron", "of": {"carrier": "hole"}, "method": {"name": "r²SCAN supercell at one k-point, searched from several distortions in PBEsol, with the carrier's self-interaction avoided by taking its energy from an orbital of the distorted, neutral cell and its forces from a run with a twentieth of it, and corrected for the cell's size", "program": "VASP 6.6.1, with our DFT code for the permittivities, and pydefect 0.10.1 for the correction", "known_error": "In 34 cases in oxides and halides, of which only three were free holes, it agreed with measurement on whether a carrier traps itself."}, "notes": ["The remaining notes are on the crystal's structure and ground state.", "The gap in r²SCAN is typically 20 to 30% too narrow, by our tests."], "structure": {"cell": {"a": 3.884, "b": 11.606, "c": 5.577}, "sites": [["Ga", "1a", 0, 0, 0], ["Ga", "2g", 0, 0.3454, 0.0274], ["Ga", "2h", 0.5, 0.1748, 0.5042], ["As", "1c", 0.5, 0, 0.2597], ["As", "2g", 0, 0.1767, 0.7627], ["S", "1b", 0, 0.5, 0.7964], ["S", "2h", 0.5, 0.3401, 0.2738]], "relaxed_in": "r²SCAN", "starting_structure": "a calculated one, made by putting other elements into a structure from the Materials Project or the Crystallography Open Database and relaxing it with the learned potential PET-OMat"}, "values": {"trapping_energy_eV": 0.0}, "ground_state": {"method": "r²SCAN", "program": "our DFT code", "energy_above_hull_meV_per_atom": 20, "magnetic_order": "none"}, "notes_on_the_results": {"notes": ["The supercell has 55 atoms, and its images lie 9.6 Å apart. In that cell, at one mean-value k-point, away from Γ, VASP relaxed six starting distortions with PBEsol, and then with r²SCAN the two lowest that stayed localised and the likeliest that didn't. In r²SCAN, at that k-point, the undistorted cell's highest filled orbital is 52% on As, 25% on S and 23% on Ga, counting only what lies within spheres about the atoms. The hole's level is the energy of the highest filled orbital of the distorted, neutral cell.", "A localised hole is only metastable, and costs 0.12 eV more than a free one at the valence-band top. So the trapping energy is given as 0. Its level lies 0.47 eV above that edge, and the distortion costs 0.59 eV.", "The carrier is shared by two S, which close from 3.88 to 3.14 Å and hold 40% of its orbital each.", "These energies already include pydefect's correction for the cell's small size, mostly for the ions' polarisation beyond it. It lowers the hole's energy by 0.08 eV and deepens its level by 0.15 eV, but those parts depend on the supercell, and only the totals belong to the crystal. The correction uses a high-frequency permittivity of 7.6 to 8.2 by axis, and a static permittivity of 10.2 to 12.7 by axis.", "A starting distortion around a single atom was calculated for S, As and Ga. A lower state may have been missed, since the starting structures covered one of the two sites of As and one of the three sites of Ga."]}, "run_times": {"this_property": ["Our DFT code, r²SCAN single point (11 atoms, 32 k-points): 12 s on 4 vCPUs (Intel Xeon).", "Our DFT code, r²SCAN DFPT Γ-point phonons, permittivity and Born charges with their ground state (11 atoms, 100 k-points, further k-points of its own for the field's response): 2.2 min on 16 vCPUs (Intel Xeon).", "pydefect, finite-size charge corrections, 4 runs: 3 to 5 s each on 4 vCPUs (AMD EPYC), summing to 17 s."]}}